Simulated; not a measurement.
{"formula": "RbLaHgS3", "space_group": "Cmcm", "property": "orbital make-up of the electronic states", "method": {"name": "r²SCAN+rVV10, with Löwdin's projections of the states", "program": "our DFT code", "known_error": "In our tests on 61 crystals, our DFT code and VASP agreed within 0.05 eV on a centre and 1 point on a share nine times in ten, but another choice of orbitals often changes a share by 10 to 60% of itself, and typically moves a centre by 0.1 eV, or by 0.3 for an early metal's d and 0.7 for a metal's p."}, "notes": ["Our DFT code projects the states on free atoms' orbitals, made orthogonal by Löwdin's method, and our own script averages over energy, so counts and shares are approximate.", "A shell's centre is the mean energy of the middle 80% of its filled states, over all its element's atoms, and its marks are the means around their 10% and 90% points. Its count includes its share of the bonds, so a formally empty shell has one too.", "Energies are from the valence-band top, and states are counted down to −12 eV, or −17 for Rb 4p, La 5d, Hg 5d and S 3p. A shell may have gaps between its marks, so its centre is a mean and needn't be a level. Weight in a distant band can pull a mark far out, and the centre too.", "The shares of the highest filled and the lowest empty state are means over any states that are degenerate with them. Those within 0.3 eV can differ, since a flatter band nearby can outweigh that state.", "The d shell of La is wide enough to take in part of the neighbours' states, so its weight in the filled states can be too high.", "The f shell of La is empty in the free atom, so its count is mixed in from other states, and its weight in the filled states depends much on the projection.", "These states are calculated without spin–orbit coupling, which would split Hg 5d and Rb 4p.", "The remaining notes are on the crystal's structure and ground state.", "The gap in r²SCAN+rVV10 is typically 20 to 30% too narrow, by our tests."], "caution": "Some of these results are doubtful; see the notes after them.", "values": {"filled_shells": {"Rb 4p": {"electrons_per_atom": 6.0, "centre_eV": -10.01, "lower_mark_eV": -10.1, "upper_mark_eV": -9.9}, "La 5d": {"electrons_per_atom": 1.8, "centre_eV": null, "lower_mark_eV": null, "upper_mark_eV": -0.9}, "La 4f": {"electrons_per_atom": 0.2, "centre_eV": -0.78, "lower_mark_eV": -4.3, "upper_mark_eV": -0.2}, "Hg 5d": {"electrons_per_atom": 9.9, "centre_eV": -6.31, "lower_mark_eV": -6.6, "upper_mark_eV": -5.2}, "S 3p": {"electrons_per_atom": 4.9, "centre_eV": -1.37, "lower_mark_eV": -3.9, "upper_mark_eV": -0.3}}, "shares_within_0.3_eV_of_the_valence_band_top_percent": {"S 3p": 89, "La 4f": 4, "Hg 5d": 4, "La 5d": 1, "the rest": 3}, "shares_within_0.3_eV_of_the_conduction_band_bottom_percent": {"S 3p": 29, "La 5d": 3, "Hg 5d": 1, "the rest": 66}, "shares_of_the_highest_filled_state_percent": {"S 3p": 87, "La 4f": 6, "Hg 5d": 5, "the rest": 3}, "shares_of_the_lowest_empty_state_percent": {"S 3p": 25, "La 5d": 4, "Hg 5d": 1, "the rest": 71}}, "structure": {"cell": {"a": 4.292, "b": 14.435, "c": 11.075}, "sites": [["Rb", "4c", 0, 0.2603, 0.25], ["La", "4a", 0, 0, 0], ["Hg", "4c", 0, 0.5482, 0.25], ["S", "4c", 0, 0.9367, 0.25], ["S", "8f", 0, 0.3701, 0.5532]], "relaxed_in": "r²SCAN+rVV10", "starting_structure": "a calculated one from the Alexandria database"}, "ground_state": {"method": "r²SCAN+rVV10", "program": "our DFT code", "energy_above_hull_meV_per_atom": 16, "magnetic_order": "none"}, "notes_on_the_results": {"notes": ["Part of La 5d lies far down, among the s bands, which pull its lower mark down to −11.4 eV, and can pull its centre too, which comes out at −3.04 eV, so neither is given as a value.", "The highest energy at which Rb 4p holds most of the states is −9.84 eV, and the next band begins 3.30 eV above that.", "The rest of the states lies in shells that aren't named, such as most elements' outer s, or in no orbital, as between the atoms. At the conduction-band bottom it is so large that the named shells are a poor description. Most metals' empty p shells aren't projected on, so their neighbours' counts and shares take in part of that weight."]}, "run_times": {"this_property": ["Our DFT code, r²SCAN+rVV10 single point with density of states (12 atoms, 108 k-points, 980-point k-mesh for the density of states): 67 s on 16 vCPUs (Intel Xeon)."]}}